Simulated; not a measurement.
{"formula": "Ac3SnN", "space_group": "Pm-3m", "property": "relaxed structure and formation energy", "method": {"name": "r²SCAN+rVV10", "program": "dft", "known_error": "On compounds with a large volume per atom in our tests, it missed measured formation enthalpies by 0.06 eV per atom and volumes by 1.7% on average."}, "notes": ["A learned potential took the relaxation's first steps, and DFT finished it. No distortion of lower symmetry was looked for, except any that an order of spins or orbitals brings, so the crystal may be unstable against one.", "The values with spin–orbit coupling rest on a further run, with no atom moved. All the others leave it out.", "The hull is built from a list of measured and predicted phases of these elements, in the same method. Most of those were relaxed by a learned potential and then loosely by DFT, which in a few left the potential's cell as it was.", "The states at the Fermi level are averaged over about 0.1 eV.", "The formation energy is relative to fcc Ac, grey Sn and N₂ molecules.", "Our list of phases has no other structure of this formula, so none was compared.", "Actinium has no stable isotope, so this crystal is radioactive."], "values": {"formation_energy_eV_per_atom": -0.969, "energy_above_hull_meV_per_atom": 0, "cohesive_energy_eV_per_atom": 4.92, "band_gap_eV": 0.0, "states_at_fermi_level_per_eV_per_atom": 0.57, "unenhanced_sommerfeld_coefficient_mJ_per_K2_per_mol_of_atoms": 1.35, "density_g_per_cm3": 9.07, "volume_Å3_per_atom": 29.81, "magnetic_order": "none", "formation_energy_with_spin_orbit_eV_per_atom": -0.963, "band_gap_with_spin_orbit_eV": 0.0, "states_at_fermi_level_with_spin_orbit_per_eV_per_atom": 0.58, "dimensions_of_bonding": 3, "is_polar": false, "nearest_neighbours_Å": {"Ac–N": 2.65, "Ac–Sn": 3.75}, "neighbours": {"Ac": "2 N at 2.65 Å (180° apart), 8 Ac at 3.75 Å and 4 Sn at 3.75 Å", "Sn": "12 Ac at 3.75 Å [cuboctahedron]", "N": "6 Ac at 2.65 Å [NAc₆ octahedron]"}, "lowest_mixture_of_other_formulas": [{"formula": "Ac4N3", "space_group": "R-3m", "share_of_atoms": 0.467, "formation_energy_eV_per_atom": -1.165, "structure_is_from": "Alexandria"}, {"formula": "Ac4Sn3", "space_group": "I-43d", "share_of_atoms": 0.467, "formation_energy_eV_per_atom": -0.882, "structure_is_by_analogy": true}, {"formula": "Ac", "space_group": "P6_3/mmc", "share_of_atoms": 0.067, "formation_energy_eV_per_atom": -0.018, "lies_below_the_elements_reference": true, "structure_is_from": "the Materials Project"}], "energy_above_that_mixture_meV_per_atom": -13}, "structure": {"cell": {"a": 5.302}, "sites": [["Ac", "3c", 0, 0.5, 0.5], ["Sn", "1a", 0, 0, 0], ["N", "1b", 0.5, 0.5, 0.5]], "relaxed_in": "r²SCAN+rVV10", "before_relaxation": {"source": "a calculated one from the Alexandria database", "space_group": "Pm-3m", "cell": {"a": 5.328}, "sites": [["Ac", "3c", 0, 0.5, 0.5], ["Sn", "1a", 0, 0, 0], ["N", "1b", 0.5, 0.5, 0.5]]}}, "notes_on_the_results": {"notes": ["The relaxed crystal is itself among the listed phases, one built by analogy with a form of La₃SnN.", "No lower state came from starting with parallel or opposed spins. The relaxation ended with a net 0.10 μB in its cell of 5 atoms, which counts as only a trace, so the final run had no spin."]}, "run_times": {"relaxation_and_ground_state": ["The learned potential PET-MAD, first guess at the structure, which DFT may not use (5 atoms): 10 s on 4 vCPUs (Intel Xeon).", "r²SCAN+rVV10 single point, 10 runs: from 9 s (5 atoms, 256 k-points, light settings) to 2.1 min (10 atoms, 128 k-points, spin-polarised, light settings) on 4 vCPUs (Intel Xeon), summing to 8.3 min.", "r²SCAN+rVV10 relaxation (5 atoms, 256 k-points, spin-polarised, 4 steps): 2.1 min on 4 vCPUs (Intel Xeon).", "r²SCAN+rVV10 single point with band energies (5 atoms, 500 k-points, bands at 68 k-points): 25 s on 4 vCPUs (Intel Xeon).", "r²SCAN+rVV10 single point with density of states (5 atoms, 128 k-points, 1,024-point k-mesh for the density of states): 15 s on 4 vCPUs (Intel Xeon).", "r²SCAN+rVV10+SOC single point with density of states (5 atoms, 128 k-points, 1,024-point k-mesh for the density of states): 43 s on 16 vCPUs (Intel Xeon).", "Together these used 57 vCPU-minutes."]}}